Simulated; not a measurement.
{"formula": "Mg5Pt4Zn4", "space_group": "I4/m", "property": "electric field gradients and quadrupole couplings", "method": {"name": "r²SCAN", "program": "dft", "known_error": "These runs use's own PAW data, which differ from the ground state's."}, "notes": ["The gradients are for atoms at rest. Vzz is the tensor's principal value of largest size. A coupling is the size of eQVzz/h, for the isotope's tabulated quadrupole moment Q (Stone, IAEA, INDC(NDS)-0833, 2021). A site's number counts its element's sites in the structure's order.", "Spin–orbit coupling is left out, which can move the gradients at and beside Pt. In our tests it moved some heavy elements' by next to nothing, and Bi's in Bi₂Se₃ by over half.", "We haven't compared a gradient at Pt with measurement, so the known error doesn't cover it."], "caution": "Some of these results are doubtful; see the notes after them.", "values": {"sites": {"Mg1": {"Vzz_1e21_V_per_m2": 3.94, "asymmetry": 0.0, "isotope": "25Mg", "quadrupole_coupling_size_MHz": 19.0, "highest_NQR_line_MHz": 5.69}, "Mg2": {"Vzz_1e21_V_per_m2": 0.58, "asymmetry": 0.57, "isotope": "25Mg", "quadrupole_coupling_size_MHz": 2.8, "highest_NQR_line_MHz": 0.794}, "Pt": {"Vzz_1e21_V_per_m2": 8.83, "asymmetry": 0.86, "Vzz_axis": "at right angles to c"}, "Zn": {"Vzz_1e21_V_per_m2": 7.01, "asymmetry": 0.38, "isotope": "67Zn", "quadrupole_coupling_size_MHz": 20.7, "highest_NQR_line_MHz": 6.04}}}, "structure": {"cell": {"a": 10.502, "c": 3.952}, "sites": [["Mg", "2a", 0, 0, 0], ["Mg", "8h", 0.293, 0.369, 0], ["Pt", "8h", 0.0586, 0.2416, 0], ["Zn", "8h", 0.1065, 0.5797, 0]], "relaxed_in": "r²SCAN", "starting_structure": "a calculated one from the Alexandria database"}, "ground_state": {"method": "r²SCAN", "program": "dft", "energy_above_hull_meV_per_atom": 37, "magnetic_order": "none"}, "notes_on_the_results": {"notes": ["By Löwdin's projections in the DFT code, Pt's d orbitals hold 9.50 electrons, and dxy + dx²−y² − (dxz + dyz)/2 − dz² is −0.04, with z along the axis of Vzz. These counts move charge from anions to cations, so they compare only between sites with like neighbours, and to about 0.03 electron. A positive imbalance makes Vzz more positive, but uneven p orbitals, which aren't counted, often outweigh it.", "The gradient at Pt is what is left of large parts that cancel.", "At Mg1, Mg2 and Zn, a coarser mesh of k-points may change the gradient by up to a quarter, or by 0.04 × 10²¹ V/m² where it is small.", "Where the asymmetry is near 1, Vzz's sign and axis say little."]}, "run_times": {"this_property": ["r²SCAN single point with electric field gradients (13 atoms, 1,029 k-points): 79 s on 4 vCPUs (Intel Xeon).", "r²SCAN single point with electric field gradients on a coarser k-mesh as a check (13 atoms, 648 k-points): 70 s on 4 vCPUs (Intel Xeon).", "r²SCAN single point (13 atoms, 648 k-points): 19 s on 16 vCPUs (AMD EPYC).", "Together these used 15 vCPU-minutes."]}}